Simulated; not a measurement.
{"formula": "K3AgPu2Se6", "space_group": "C2/m", "property": "electric field gradients and quadrupole couplings", "method": {"name": "r²SCAN+rVV10", "program": "dft", "known_error": "In our tests on 74 crystals, none a known magnet or with a U, 83 quadrupole couplings lay typically 10% from the measured ones, but small ones can be far off, and in four salts with nearly degenerate d orbitals Fe's Mössbauer splittings were mostly 1.6 to 3 times too large."}, "notes": ["The gradients are for atoms at rest. Vzz is the tensor's principal value of largest size. A coupling is the size of eQVzz/h, for the isotope's tabulated quadrupole moment Q (Stone, IAEA, INDC(NDS)-0833, 2021). A site's number counts its element's sites in the structure's order.", "Spin–orbit coupling is left out, which can move the gradients at and beside Pu. In our tests it moved some heavy elements' by next to nothing, and Bi's in Bi₂Se₃ by over half.", "The gradients are those of the magnetic state, whose order, uneven filling of the orbitals or slight distortion can give a site a gradient or an asymmetry that the structure's symmetry forbids. Where it makes a site's atoms differ, the largest is given. An NQR line leaves out the hyperfine field of that order, which would split it.", "The remaining notes are on the crystal's structure and ground state.", "A partly filled 5f shell has several states in r²SCAN, and a calculation can end in one that is up to 0.1 eV per atom above the lowest, with another gap and another ranking of the magnetic orders.", "r²SCAN puts the filled 5f levels of plutonium too high and the empty ones too low, so the real gap may be much wider than r²SCAN's.", "r²SCAN+rVV10 can choose the wrong magnetic order, or give one to a crystal that really has none."], "caution": "Some of these results are doubtful; see the notes after them.", "values": {"sites": {"K1": {"Vzz_1e21_V_per_m2": -1.68, "asymmetry": 0.04, "Vzz_axis": "along c", "isotope": "39K", "quadrupole_coupling_size_MHz": 2.45, "highest_NQR_line_MHz": 1.23}, "K2": {"Vzz_1e21_V_per_m2": -1.63, "asymmetry": 0.02, "Vzz_axis": "at 44° to its shortest bond (to Se)", "isotope": "39K", "quadrupole_coupling_size_MHz": 2.37, "highest_NQR_line_MHz": 1.19}, "Ag": {"Vzz_1e21_V_per_m2": 1.94, "asymmetry": 0.16}, "Pu": {"Vzz_1e21_V_per_m2": null}, "Se1": {"Vzz_1e21_V_per_m2": 5.59, "asymmetry": 0.34}, "Se2": {"Vzz_1e21_V_per_m2": -3.01, "asymmetry": 0.91}}}, "structure": {"cell": {"a": 7.291, "b": 12.447, "c": 7.868, "beta": 107.22}, "sites": [["K", "2a", 0, 0, 0], ["K", "4g", 0, 0.3412, 0], ["Ag", "2d", 0, 0.5, 0.5], ["Pu", "4h", 0, 0.1679, 0.5], ["Se", "4i", 0.2241, 0, 0.7024], ["Se", "8j", 0.2436, 0.3265, 0.7095]], "relaxed_in": "r²SCAN+rVV10", "starting_structure": "a calculated one from the Alexandria database"}, "ground_state": {"method": "r²SCAN+rVV10", "program": "dft", "energy_above_hull_meV_per_atom": 50, "magnetic_order": "antiferromagnetic"}, "notes_on_the_results": {"notes": ["In 10²¹ V/m², Vzz comes out as −16.1 (asymmetry 0.42) at Pu. That isn't given as a value, since the f shell may be partly filled, and this calculation can't be relied on for which of its orbitals are filled.", "Where the asymmetry is near 1, Vzz's sign and axis say little.", "The remaining notes are on the crystal's structure and ground state.", "The ground state's moments on plutonium are the spins alone, without the orbital moments that spin–orbit coupling brings. The real moments on plutonium, and their order, may be quite different, or they may vanish.", "The ground state's band edges weren't searched for again with spin–orbit coupling, so its gap with that may be too wide."]}, "run_times": {"this_property": ["r²SCAN+rVV10 single point with electric field gradients (24 atoms, 60 k-points, spin-polarised): 2.6 min on 16 vCPUs (Intel Xeon)."]}}